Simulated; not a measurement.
{"formula": "Sr12InGa6", "space_group": "Im-3", "property": "magnetic ground state among collinear orders", "method": {"name": "r²SCAN", "program": "dft", "known_error": "On metals with no moment on V to Ni or in an f shell in our tests, it told rightly whether a magnet has a net moment or is an antiferromagnet in 4 of 7, gave moments to 7 of 18 that have no magnetic order, and made weak magnets' moments several times too large. Its competing phases and elements may have used any of our builds. Put on one zero, their energies agreed within 0.13 meV per atom in nine of ten, but about one magnetic run in fifty ended in another state."}, "notes": ["The moments are spins alone, and a site's is that within a sphere whose radius is about 0.4 of its atom's shortest bond.", "The polarisation is averaged over about 0.1 eV."], "caution": "Some of these results are doubtful; see the notes after them.", "structure": {"cell": {"a": 11.223}, "sites": [["Sr", "24g", 0, 0.1854, 0.2961], ["In", "2a", 0, 0, 0], ["Ga", "12e", 0.1111, 0, 0.5]], "relaxed_in": "r²SCAN", "starting_structure": "a calculated one from the Alexandria database"}, "values": {"magnetic_order": "ferromagnetic", "kind_of_order_is_decided_in_this_method": true, "net_moment_μB_per_formula_unit": 3.56, "magnetisation_T": 0.059, "site_moments_μB": {"Sr": 0.05, "Ga": 0.05}, "spin_polarisation_at_fermi_level_percent": 47, "list_of_orders": [{"order": "parallel spins", "energy_meV_per_magnetic_atom": 0}, {"order": "no moments", "energy_meV_per_magnetic_atom": 29}]}, "ground_state": {"method": "r²SCAN", "program": "dft", "energy_above_hull_meV_per_atom": 78}, "notes_on_the_results": {"notes": ["By their coarse meshes of k-points, the list's energies can be several meV off.", "DFT often gives a metal weak moments that the real one lacks, so this one's may not be real.", "This is the lowest state found from seven collinear starts. The list's distances and energies, per Sr or Ga atom, are from rougher runs with fewer k-points, on the structure relaxed from parallel spins. With the two compared states relaxed and with the full k-points, the best other state lies 28 meV per Sr or Ga atom higher. Most of the moment lies outside the spheres of the atoms that count as magnetic, so these energies aren't couplings between those atoms' spins."]}}